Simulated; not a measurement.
{"formula": "ScCrIr2Sb2", "space_group": "Pmn2_1", "property": "Mössbauer parameters", "of": {"nucleus": "193Ir"}, "method": {"name": "r²SCAN", "program": "dft", "known_error": "These runs use the DFT code's usual PAW data, as the ground state did."}, "notes": ["The hyperfine field rests on the calculated magnetic order, leaves out its orbital and dipolar parts, which can be as large, and isn't given as a value. It has hardly been tested at this nucleus, and may be several times off.", "Spin–orbit coupling is left out, which can move the gradients at and beside Ir and Sb. In our tests it moved some heavy elements' by next to nothing, and Bi's in Bi₂Se₃ by over half.", "The gradients are those of the magnetic state, whose order, uneven filling of the orbitals or slight distortion can give a site a gradient or an asymmetry that the structure's symmetry forbids.", "The remaining notes are on the crystal's structure and ground state.", "r²SCAN puts the magnetic metals Cr, Fe and Co too low in energy beside many of their compounds, so one that has been made can seem unstable, most of all where that element is among its competing phases.", "A non-collinear magnetic order, of which none was calculated, may be lower.", "r²SCAN can give a metal moments that are too large, or that the real one lacks, and can choose the wrong order."], "caution": "The crystal's structure or ground state is in some doubt; see the notes after the results.", "structure": {"cell": {"a": 4.393, "b": 8.756, "c": 6.184}, "sites": [["Sc", "2a", 0, 0.1262, 0], ["Cr", "2a", 0, 0.6227, 0.0111], ["Ir", "2a", 0, 0.3836, 0.2677], ["Ir", "2a", 0, 0.8636, 0.2428], ["Sb", "2a", 0, 0.1242, 0.4959], ["Sb", "2a", 0, 0.6255, 0.5193]], "relaxed_in": "r²SCAN", "starting_structure": "a calculated one from the Open Quantum Materials Database"}, "values": {"sites": {"Ir1": {"isomer_shift_mm_per_s": 0.38, "quadrupole_splitting_mm_per_s": -1.07, "Vzz_1e21_V_per_m2": -6.89, "asymmetry": 0.13, "Vzz_axis": "along its bonds to Sb and Sc", "contact_hyperfine_field_T": null}, "Ir2": {"isomer_shift_mm_per_s": 0.47, "quadrupole_splitting_mm_per_s": 1.59, "Vzz_1e21_V_per_m2": 10.2, "asymmetry": 0.23, "Vzz_axis": "along its bonds to Cr and Sb", "contact_hyperfine_field_T": null}}, "mean_isomer_shift_mm_per_s": 0.42}, "ground_state": {"method": "r²SCAN", "program": "dft", "energy_above_hull_meV_per_atom": 13, "magnetic_order": "antiferromagnetic"}, "notes_on_the_results": {"notes": ["The parameters are for atoms at rest. Velocities are for the γ ray of 73 keV. The splitting has the sign of eQVzz, for the ground level's tabulated quadrupole moment Q of +751 mb (Stone, IAEA, INDC(NDS)-0833, 2021). A site's number counts its element's sites in the structure's order.", "At Ir1 the calculation gives a contact hyperfine field of size 30.6 T.", "At Ir2 the calculation gives a contact hyperfine field of size 26.8 T.", "By Löwdin's projections in the DFT code, Ir1's d orbitals hold 8.21 electrons, and dxy + dx²−y² − (dxz + dyz)/2 − dz² is −0.05, with z along the axis of Vzz; Ir2's d orbitals hold 8.23 electrons, and dxy + dx²−y² − (dxz + dyz)/2 − dz² is +0.08, with z along the axis of Vzz. These counts move charge from anions to cations, so they compare only between sites with like neighbours, and to about 0.03 electron. A positive imbalance makes Vzz more positive, but uneven p orbitals, which aren't counted, often outweigh it.", "The isomer shift is against Ir metal, from the density at the nucleus by a straight line that is fitted to the measured shifts of 7 sites. So few sites make the known error itself unsure, and five of them are complex ions, which we calculated in salts of our own choice.", "The remaining notes are on the crystal's structure and ground state.", "In its magnetic order, a distortion strains the crystal by up to 0.4% and shifts atoms by up to 0.02 Å, which is averaged out in the structure that is given."]}, "run_times": {"this_property": ["r²SCAN single point with electric field gradients (24 atoms, 420 k-points, spin-polarised): 17 min on 16 vCPUs (Intel Xeon).", "r²SCAN single point with electric field gradients on a coarser k-mesh as a check (24 atoms, 180 k-points, spin-polarised): 4.5 min on 16 vCPUs (Intel Xeon).", "r²SCAN single point (24 atoms, 192 k-points, spin-polarised): 4.6 min on 16 vCPUs (AMD EPYC).", "Together these used 6.9 vCPU-hours."]}}